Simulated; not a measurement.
{"formula": "YPdZnIn", "space_group": "F-43m", "property": "orbital make-up of the electronic states", "method": {"name": "r²SCAN, with Löwdin's projections of the states", "program": "our DFT code", "known_error": "In our tests on 61 crystals, our DFT code and VASP agreed within 0.05 eV on a centre and 1 point on a share nine times in ten, but another choice of orbitals often changes a share by 10 to 60% of itself, and typically moves a centre by 0.1 eV, or by 0.3 for an early metal's d and 0.7 for a metal's p."}, "notes": ["Our DFT code projects the states on free atoms' orbitals, made orthogonal by Löwdin's method, and our own script averages over energy, so counts and shares are approximate.", "A shell's centre is the mean energy of the middle 80% of its filled states, over all its element's atoms, and its marks are the means around their 10% and 90% points. Its count includes its share of the bonds, so a formally empty shell has one too.", "In our tests against measurement (in arXiv:1505.05245 and arXiv:2007.11150), r²SCAN put the d states of Zn and Cd 1.6 to 3.2 eV too high.", "Energies are from the Fermi level, and states are counted down to −12 eV, or −17 for Y 4d, Zn 3d, In 5s and In 5p. A shell may have gaps between its marks, so its centre is a mean and needn't be a level. Weight in a distant band can pull a mark far out, and the centre too.", "Densities of states are of both spins, and are converged to about 5%, except beside narrow peaks and in dips. Those at the Fermi level are averaged over about 0.1 eV, so beside a steep edge they take in its tail.", "The rest of the states lies in shells that aren't named, such as most elements' outer s, or in no orbital, as between the atoms. Most metals' empty p shells aren't projected on, so their neighbours' counts and shares take in part of that weight.", "The d shell of Y is wide enough to take in part of the neighbours' states, so its weight in the filled states and at the Fermi level can be too high.", "These states are calculated without spin–orbit coupling, which would split In 5p."], "structure": {"cell": {"a": 6.766}, "sites": [["Y", "4a", 0, 0, 0], ["Pd", "4c", 0.25, 0.25, 0.25], ["Zn", "4d", 0.75, 0.75, 0.75], ["In", "4b", 0.5, 0.5, 0.5]], "relaxed_in": "r²SCAN", "starting_structure": "a calculated one from the Alexandria database"}, "values": {"filled_shells": {"Y 4d": {"electrons_per_atom": 2.4, "centre_eV": -2.32, "lower_mark_eV": -6.0, "upper_mark_eV": -0.3}, "Pd 4d": {"electrons_per_atom": 9.3, "centre_eV": -2.97, "lower_mark_eV": -3.9, "upper_mark_eV": -1.8}, "Zn 3d": {"electrons_per_atom": 9.9, "centre_eV": -7.61, "lower_mark_eV": -7.8, "upper_mark_eV": -7.5}, "In 5s": {"electrons_per_atom": 1.2, "centre_eV": -6.09, "lower_mark_eV": -8.0, "upper_mark_eV": -1.9}, "In 5p": {"electrons_per_atom": 2.7, "centre_eV": -2.64, "lower_mark_eV": -5.7, "upper_mark_eV": -0.5}}, "states_at_the_fermi_level_per_eV_per_atom": 0.37, "mean_states_per_eV_per_atom_in_ranges_from_the_fermi_level": {"−1.5 to 0 eV": 0.51, "−0.3 to 0 eV": 0.5, "0 to 0.3 eV": 0.29, "0 to 1.5 eV": 0.31}, "shares_at_the_fermi_level_percent": {"Y 4d": 49, "In 5p": 24, "Pd 4d": 12, "In 5s": 1, "Zn 3d": 1, "the rest": 13}, "states_at_the_fermi_level_per_eV_per_atom_of_its_element": {"Y 4d": 0.72, "Pd 4d": 0.18, "Zn 3d": 0.011, "In 5s": 0.022, "In 5p": 0.36}}, "ground_state": {"method": "r²SCAN", "program": "our DFT code", "energy_above_hull_meV_per_atom": 78, "magnetic_order": "none"}, "notes_on_the_results": {"notes": ["Within 1.5 eV of the Fermi level the density of states, per eV and atom and averaged over about 0.1 eV, is highest (0.56) at +1.35 eV. Within 1.5 eV of the Fermi level it is lowest (0.19) at +0.55 eV."]}, "run_times": {"this_property": ["Our DFT code, r²SCAN single point with density of states (4 atoms, 9×9×9 k-mesh, 17×17×17 k-mesh for the density of states): 17 s on 4 vCPUs (AMD EPYC)."]}}